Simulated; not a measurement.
{"formula": "SrFeIO6", "space_group": "P312", "property": "magnetic ground state among collinear orders", "method": {"name": "r²SCAN", "program": "dft", "known_error": "On insulators without a U in our tests, it told rightly whether a magnet has a net moment or is an antiferromagnet in 124 of 135, missed measured ordered moments by 0.4 μB on average, and gave an order to 9 of 22 that really have none. Its competing phases and elements may have used any of our builds. Put on one zero, their energies agreed within 0.13 meV per atom in nine of ten, but about one magnetic run in fifty ended in another state."}, "notes": ["The moments are spins alone, and a site's is that within a sphere whose radius is about 0.4 of its atom's shortest bond.", "The values with spin–orbit coupling rest on a further run, with no atom moved and the spins started along c. All the others leave it out."], "caution": "Some of these results are doubtful; see the notes after them.", "structure": {"cell": {"a": 5.202, "c": 5.35}, "sites": [["Sr", "1a", 0, 0, 0], ["Fe", "1d", "1/3", "2/3", 0.5], ["I", "1f", "2/3", "1/3", 0.5], ["O", "6l", 0.3876, 0.0199, 0.7007]], "relaxed_in": "r²SCAN", "starting_structure": "a calculated one, made by putting other elements into a structure from the Materials Project or the Crystallography Open Database and relaxing it with the learned potential PET-OMat"}, "values": {"magnetic_order": "antiferromagnetic", "kind_of_order_is_decided_in_this_method": true, "net_moment_μB_per_formula_unit": 0.0, "site_moments_μB": {"Fe": [3.93, -3.93], "O": [0.1, -0.1]}, "with_spin_orbit": {"sizes_of_spin_moments_μB": {"Fe": 3.92}}, "without_it_on_the_same_k_points": {"sizes_of_spin_moments_μB": {"Fe": 3.93}}, "list_of_orders": [{"order": "the ground state's order (spins opposed in 2/3 of the Fe–Fe pairs at 5.20 Å and all at 5.35 Å)", "energy_meV_per_magnetic_atom": -8.1}, {"order": "spins opposed in 2/3 of the Fe–Fe pairs at 5.20 Å and half at 5.35 Å", "energy_meV_per_magnetic_atom": -8.0}, {"order": "spins opposed in 2/3 of the Fe–Fe pairs at 5.20 Å and none at 5.35 Å", "energy_meV_per_magnetic_atom": -7.9}, {"order": "spins opposed in none of the Fe–Fe pairs at 5.20 Å and all at 5.35 Å", "energy_meV_per_magnetic_atom": -0.4}, {"order": "parallel spins", "energy_meV_per_magnetic_atom": 0}]}, "ground_state": {"method": "r²SCAN", "program": "dft", "energy_above_hull_meV_per_atom": 0}, "notes_on_the_results": {"notes": ["By their coarse meshes of k-points, the list's energies can be several meV off.", "Spins are opposed in 2/3 of the Fe–Fe pairs at 5.20 Å and in all at 5.35 Å. The spins form alternating (101) layers, 3.4 Å apart.", "This is the lowest state found from six collinear starts. The list's distances and energies, per Fe, are from rougher runs with fewer k-points, on the structure relaxed from parallel spins. With the full k-points, and relaxed only where that promised a gain, this state lies 8.1 meV per Fe below parallel spins. Relaxing this order promised next to no gain, so its structure is the one to which the parallel start relaxed. The list leaves out the state without moments, which lies at +1703.", "By our own fit to the orders' energies, the Fe–Fe pairs at 5.20 Å favour opposed spins, yet this order has 1/3 of them parallel. So a non-collinear order, which this search leaves out, may be lower.", "Without a U, the gap in r²SCAN of a compound with moments on an open d shell can be several times too narrow."]}}